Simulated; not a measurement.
{"material": "amorphous Ga₀.₆Ta₀.₄O₁.₆₃N₀.₁₈ on 4H-SiC", "family": "amorphous insulators on GaN and silicon carbide", "design": {"channel": "4H-SiC", "host": "Ga", "guest": "Ta", "share": 0.4, "nitrogen": 0.1}, "what": "one periodic stack of amorphous Ga₀.₆Ta₀.₄O₁.₆₃N₀.₁₈ and 4H-SiC(0001), with two interfaces", "formula": "Ga23Ta15C120H24N8O72Si120", "method": "Quenched from the melt with the learned potential PET-MAD, and partly relaxed in r²SCAN with the channel's inner planes held. The barriers use this stack's line-up, HSE06 edges for the channel, and dielectric-dependent PBE0 edges for the vibrating glass. The channel is two mirrored halves, whose backs are capped with hydrogen and face each other across a gap.", "check_against_measurements": {"summary": "Barriers for holes were compared with 18 photoemission values from three groups, mostly of simple oxides on GaN. A change of insulator within one group's values was 0.63 eV off, against 1.03 eV for predicting no change, but among the metal oxides alone it was hardly better than predicting no change. Barriers for electrons failed the same check (1.6 eV off, no better than no change), and oxynitrides, the interface's own dipole and the other properties are unchecked.", "properties": {"barrier for holes": {"bar": "missed, with an error in a change of 0.63 eV, where 0.5 was allowed and predicting no change gives 1.03", "least_change_taken_as_resolved": "0.65 eV"}}, "failed": {"barrier for electrons": "an error in a change of 1.63 eV, against a bar of 0.50 and 1.60 for predicting no change"}}, "known_limit": "Against 12 measured cases on GaN and SiC, ten of this method's conduction edges were within about 0.8 eV, as often high as low. MgO's was about 3 eV too low, and that of an oxide of Al and Ti 1.5 eV too high. So a change in the barrier for electrons between insulators was no better than predicting none.", "caveats": ["By our own rule, a cell is partly crystallised if its cations' strongest Bragg peak is over half a perfect crystal's. Glassy ones have 0.15 to 0.4 of it, and some lie between.", "The hybrid's gaps of these glasses can miss those of real films by about 2 eV either way. Silica's is 9.9 eV against a measured 8.9 (Afanas'ev and Stesmans, 2000), and MgO's barriers on GaN are 2.3 eV for holes and 0.1 for electrons, against a measured 1.2 and 2.8 (Supardan and colleagues, 2019)."], "quench_ps": 14.1, "partly_crystallised": false, "strongest_bragg_peak_of_the_cations": 0.369, "barriers_ev": {"electrons": 0.114, "holes": 1.999}, "r2scan_gap_at_one_k_point_ev": 2.177, "largest_force_left_ev_angstrom": 0.14, "structure_from_learned_potential": {"lattice_angstrom": [[9.228, 5.328, 0.0], [-9.228, 5.328, 0.0], [0.0, 0.0, 45.184]], "sites_fractional": [["Si", 0.9983, 0.5012, 0.6072], ["Si", 0.1696, 0.8359, 0.6071], ["Si", 0.003, 0.003, 0.6064], ["Si", 0.1666, 0.3359, 0.6064], ["Si", 0.3309, 0.6638, 0.6058], ["Si", 0.3369, 0.1694, 0.6059], ["Si", 0.5008, 0.5027, 0.6065], ["Si", 0.6687, 0.8356, 0.6063], ["Si", 0.5019, 0.0047, 0.6058], ["Si", 0.6689, 0.3374, 0.6065], ["Si", 0.8342, 0.673, 0.6062], ["Si", 0.8334, 0.1665, 0.6059], ["C", 0.1657, 0.6673, 0.5928], ["C", 0.3351, 0.0021, 0.5921], ["C", 0.1695, 0.1699, 0.5929], ["C", 0.3332, 0.5003, 0.5922], ["C", 0.4998, 0.8346, 0.5935], ["C", 0.5022, 0.3359, 0.5926], ["C", 0.6666, 0.6693, 0.5922], ["C", 0.8352, 0.0013, 0.5922], ["C", 0.6684, 0.1699, 0.5924], ["C", 0.8339, 0.5041, 0.5932], ["C", 0.0035, 0.8366, 0.5926], ["C", 0.9992, 0.3348, 0.5926], ["Si", 0.1661, 0.6666, 0.551], ["Si", 0.3334, 0.0002, 0.5506], ["Si", 0.1671, 0.1672, 0.5509], ["Si", 0.3331, 0.4999, 0.5507], ["Si", 0.4999, 0.8334, 0.5511], ["Si", 0.5004, 0.3337, 0.5508], ["Si", 0.6666, 0.6672, 0.5507], ["Si", 0.8338, 0.0001, 0.5507], ["Si", 0.667, 0.1673, 0.5507], ["Si", 0.8334, 0.5007, 0.5511], ["Si", 0.0007, 0.8339, 0.5509], ["Si", 0.9998, 0.3336, 0.5509], ["C", 0.1667, 0.5, 0.537], ["C", 0.3333, 0.8333, 0.537], ["C", 0.1667, 1.0, 0.537], ["C", 0.3333, 0.3333, 0.537], ["C", 0.5, 0.6667, 0.537], ["C", 0.5, 0.1667, 0.537], ["C", 0.6667, 0.5, 0.537], ["C", 0.8333, 0.8333, 0.537], ["C", 0.6667, 1.0, 0.537], ["C", 0.8333, 0.3333, 0.537], ["C", 0.0, 0.6667, 0.537], ["C", 0.0, 0.1667, 0.537], ["Si", 0.1667, 0.5, 0.4951], ["Si", 0.3333, 0.8333, 0.4951], ["Si", 0.1667, 1.0, 0.4951], ["Si", 0.3333, 0.3333, 0.4951], ["Si", 0.5, 0.6667, 0.4951], ["Si", 0.5, 0.1667, 0.4951], ["Si", 0.6667, 0.5, 0.4951], ["Si", 0.8333, 0.8333, 0.4951], ["Si", 0.6667, 1.0, 0.4951], ["Si", 0.8333, 0.3333, 0.4951], ["Si", 0.0, 0.6667, 0.4951], ["Si", 0.0, 0.1667, 0.4951], ["C", 0.1667, 0.6667, 0.4811], ["C", 0.3333, 0.0, 0.4811], ["C", 0.1667, 0.1667, 0.4811], ["C", 0.3333, 0.5, 0.4811], ["C", 0.5, 0.8333, 0.4811], ["C", 0.5, 0.3333, 0.4811], ["C", 0.6667, 0.6667, 0.4811], ["C", 0.8333, 0.0, 0.4811], ["C", 0.6667, 0.1667, 0.4811], ["C", 0.8333, 0.5, 0.4811], ["C", 0.0, 0.8333, 0.4811], ["C", 0.0, 0.3333, 0.4811], ["Si", 0.1667, 0.6667, 0.4393], ["Si", 0.3333, 0.0, 0.4393], ["Si", 0.1667, 0.1667, 0.4393], ["Si", 0.3333, 0.5, 0.4393], ["Si", 0.5, 0.8333, 0.4393], ["Si", 0.5, 0.3333, 0.4393], ["Si", 0.6667, 0.6667, 0.4393], ["Si", 0.8333, 0.0, 0.4393], ["Si", 0.6667, 0.1667, 0.4393], ["Si", 0.8333, 0.5, 0.4393], ["Si", 0.0, 0.8333, 0.4393], ["Si", 0.0, 0.3333, 0.4393], ["C", 1.0, 0.5, 0.4255], ["C", 0.1667, 0.8333, 0.4255], ["C", 0.0, 0.0, 0.4255], ["C", 0.1667, 0.3333, 0.4255], ["C", 0.3333, 0.6667, 0.4255], ["C", 0.3333, 0.1667, 0.4255], ["C", 0.5, 0.5, 0.4255], ["C", 0.6667, 0.8333, 0.4255], ["C", 0.5, 1.0, 0.4255], ["C", 0.6667, 0.3333, 0.4255], ["C", 0.8333, 0.6667, 0.4255], ["C", 0.8333, 0.1667, 0.4255], ["Si", 1.0, 0.5, 0.3836], ["Si", 0.1667, 0.8333, 0.3836], ["Si", 0.0, 0.0, 0.3836], ["Si", 0.1667, 0.3333, 0.3836], ["Si", 0.3333, 0.6667, 0.3836], ["Si", 0.3333, 0.1667, 0.3836], ["Si", 0.5, 0.5, 0.3836], ["Si", 0.6667, 0.8333, 0.3836], ["Si", 0.5, 1.0, 0.3836], ["Si", 0.6667, 0.3333, 0.3836], ["Si", 0.8333, 0.6667, 0.3836], ["Si", 0.8333, 0.1667, 0.3836], ["C", 0.1667, 0.6667, 0.3696], ["C", 0.3333, 0.0, 0.3696], ["C", 0.1667, 0.1667, 0.3696], ["C", 0.3333, 0.5, 0.3696], ["C", 0.5, 0.8333, 0.3696], ["C", 0.5, 0.3333, 0.3696], ["C", 0.6667, 0.6667, 0.3696], ["C", 0.8333, 0.0, 0.3696], ["C", 0.6667, 0.1667, 0.3696], ["C", 0.8333, 0.5, 0.3696], ["C", 0.0, 0.8333, 0.3696], ["C", 0.0, 0.3333, 0.3696], ["H", 0.1667, 0.6667, 0.346], ["H", 0.3333, 0.0, 0.346], ["H", 0.1667, 0.1667, 0.346], ["H", 0.3333, 0.5, 0.346], ["H", 0.5, 0.8333, 0.346], ["H", 0.5, 0.3333, 0.346], ["H", 0.6667, 0.6667, 0.346], ["H", 0.8333, 0.0, 0.346], ["H", 0.6667, 0.1667, 0.346], ["H", 0.8333, 0.5, 0.346], ["H", 0.0, 0.8333, 0.346], ["H", 0.0, 0.3333, 0.346], ["Si", 0.9995, 0.5021, 0.9966], ["Si", 0.1668, 0.8329, 0.0007], ["Si", 0.002, 0.9999, 0.0009], ["Si", 0.1681, 0.3334, 0.9998], ["Si", 0.3368, 0.6714, 0.999], ["Si", 0.3351, 0.168, 0.002], ["Si", 0.5002, 0.5029, 0.9991], ["Si", 0.6669, 0.8345, 0.9997], ["Si", 0.5038, 0.0039, 1.0], ["Si", 0.6696, 0.3381, 0.0003], ["Si", 0.8343, 0.6733, 0.9977], ["Si", 0.8337, 0.167, 0.9996], ["C", 0.1664, 0.6658, 0.0128], ["C", 0.3344, 0.9999, 0.0141], ["C", 0.1677, 0.1678, 0.0144], ["C", 0.333, 0.5016, 0.0132], ["C", 0.5024, 0.8369, 0.0138], ["C", 0.5008, 0.336, 0.0142], ["C", 0.6673, 0.6686, 0.0135], ["C", 0.8345, 0.0004, 0.0137], ["C", 0.6692, 0.1701, 0.0143], ["C", 0.8367, 0.506, 0.0123], ["C", 0.0008, 0.8337, 0.0143], ["C", 0.0011, 0.3363, 0.0122], ["Si", 0.166, 0.6658, 0.0551], ["Si", 0.3336, 0.9997, 0.0559], ["Si", 0.1668, 0.167, 0.0561], ["Si", 0.3333, 0.5003, 0.0552], ["Si", 0.5005, 0.8339, 0.0555], ["Si", 0.5003, 0.3342, 0.0558], ["Si", 0.667, 0.667, 0.0553], ["Si", 0.8331, 0.9998, 0.0556], ["Si", 0.6671, 0.1671, 0.0557], ["Si", 0.8345, 0.5016, 0.0548], ["Si", 0.9996, 0.8328, 0.0557], ["Si", 0.0001, 0.3345, 0.0549], ["C", 0.1667, 0.5, 0.0695], ["C", 0.3333, 0.8333, 0.0695], ["C", 0.1667, 1.0, 0.0695], ["C", 0.3333, 0.3333, 0.0695], ["C", 0.5, 0.6667, 0.0695], ["C", 0.5, 0.1667, 0.0695], ["C", 0.6667, 0.5, 0.0695], ["C", 0.8333, 0.8333, 0.0695], ["C", 0.6667, 1.0, 0.0695], ["C", 0.8333, 0.3333, 0.0695], ["C", 0.0, 0.6667, 0.0695], ["C", 0.0, 0.1667, 0.0695], ["Si", 0.1667, 0.5, 0.1114], ["Si", 0.3333, 0.8333, 0.1114], ["Si", 0.1667, 1.0, 0.1114], ["Si", 0.3333, 0.3333, 0.1114], ["Si", 0.5, 0.6667, 0.1114], ["Si", 0.5, 0.1667, 0.1114], ["Si", 0.6667, 0.5, 0.1114], ["Si", 0.8333, 0.8333, 0.1114], ["Si", 0.6667, 1.0, 0.1114], ["Si", 0.8333, 0.3333, 0.1114], ["Si", 0.0, 0.6667, 0.1114], ["Si", 0.0, 0.1667, 0.1114], ["C", 0.1667, 0.6667, 0.1254], ["C", 0.3333, 0.0, 0.1254], ["C", 0.1667, 0.1667, 0.1254], ["C", 0.3333, 0.5, 0.1254], ["C", 0.5, 0.8333, 0.1254], ["C", 0.5, 0.3333, 0.1254], ["C", 0.6667, 0.6667, 0.1254], ["C", 0.8333, 0.0, 0.1254], ["C", 0.6667, 0.1667, 0.1254], ["C", 0.8333, 0.5, 0.1254], ["C", 0.0, 0.8333, 0.1254], ["C", 0.0, 0.3333, 0.1254], ["Si", 0.1667, 0.6667, 0.1672], ["Si", 0.3333, 0.0, 0.1672], ["Si", 0.1667, 0.1667, 0.1672], ["Si", 0.3333, 0.5, 0.1672], ["Si", 0.5, 0.8333, 0.1672], ["Si", 0.5, 0.3333, 0.1672], ["Si", 0.6667, 0.6667, 0.1672], ["Si", 0.8333, 0.0, 0.1672], ["Si", 0.6667, 0.1667, 0.1672], ["Si", 0.8333, 0.5, 0.1672], ["Si", 0.0, 0.8333, 0.1672], ["Si", 0.0, 0.3333, 0.1672], ["C", 1.0, 0.5, 0.181], ["C", 0.1667, 0.8333, 0.181], ["C", 0.0, 0.0, 0.181], ["C", 0.1667, 0.3333, 0.181], ["C", 0.3333, 0.6667, 0.181], ["C", 0.3333, 0.1667, 0.181], ["C", 0.5, 0.5, 0.181], ["C", 0.6667, 0.8333, 0.181], ["C", 0.5, 1.0, 0.181], ["C", 0.6667, 0.3333, 0.181], ["C", 0.8333, 0.6667, 0.181], ["C", 0.8333, 0.1667, 0.181], ["Si", 1.0, 0.5, 0.2229], ["Si", 0.1667, 0.8333, 0.2229], ["Si", 0.0, 0.0, 0.2229], ["Si", 0.1667, 0.3333, 0.2229], ["Si", 0.3333, 0.6667, 0.2229], ["Si", 0.3333, 0.1667, 0.2229], ["Si", 0.5, 0.5, 0.2229], ["Si", 0.6667, 0.8333, 0.2229], ["Si", 0.5, 1.0, 0.2229], ["Si", 0.6667, 0.3333, 0.2229], ["Si", 0.8333, 0.6667, 0.2229], ["Si", 0.8333, 0.1667, 0.2229], ["C", 0.1667, 0.6667, 0.2369], ["C", 0.3333, 0.0, 0.2369], ["C", 0.1667, 0.1667, 0.2369], ["C", 0.3333, 0.5, 0.2369], ["C", 0.5, 0.8333, 0.2369], ["C", 0.5, 0.3333, 0.2369], ["C", 0.6667, 0.6667, 0.2369], ["C", 0.8333, 0.0, 0.2369], ["C", 0.6667, 0.1667, 0.2369], ["C", 0.8333, 0.5, 0.2369], ["C", 0.0, 0.8333, 0.2369], ["C", 0.0, 0.3333, 0.2369], ["H", 0.1667, 0.6667, 0.2605], ["H", 0.3333, 0.0, 0.2605], ["H", 0.1667, 0.1667, 0.2605], ["H", 0.3333, 0.5, 0.2605], ["H", 0.5, 0.8333, 0.2605], ["H", 0.5, 0.3333, 0.2605], ["H", 0.6667, 0.6667, 0.2605], ["H", 0.8333, 0.0, 0.2605], ["H", 0.6667, 0.1667, 0.2605], ["H", 0.8333, 0.5, 0.2605], ["H", 0.0, 0.8333, 0.2605], ["H", 0.0, 0.3333, 0.2605], ["O", 0.4916, 0.2078, 0.9098], ["Ta", 0.1569, 0.9859, 0.6701], ["Ta", 0.7036, 0.9333, 0.879], ["Ta", 0.6782, 0.8323, 0.7583], ["Ta", 0.4797, 0.7905, 0.8283], ["O", 0.507, 0.0141, 0.6425], ["N", 0.5226, 0.9302, 0.8576], ["O", 0.2119, 0.562, 0.9134], ["O", 0.6414, 0.5681, 0.9052], ["N", 0.4725, 0.959, 0.8003], ["O", 0.1581, 0.3374, 0.6426], ["Ga", 0.9946, 0.3903, 0.7264], ["O", 0.3272, 0.4621, 0.6965], ["O", 0.1474, 0.1731, 0.8507], ["Ta", 0.2464, 0.2941, 0.7236], ["Ga", 0.5169, 0.592, 0.8786], ["Ga", 0.6299, 0.3917, 0.8851], ["O", 0.9938, 0.8542, 0.693], ["O", 0.8333, 0.1604, 0.9638], ["Ta", 0.5659, 0.3581, 0.7662], ["O", 0.7352, 0.5392, 0.7614], ["O", 0.5028, 0.5124, 0.9633], ["O", 0.225, 0.6603, 0.6945], ["O", 0.9983, 0.6819, 0.9053], ["N", 0.0045, 0.8275, 0.8487], ["Ga", 0.9105, 0.5882, 0.7439], ["O", 0.4891, 0.8687, 0.6884], ["O", 0.3439, 0.6806, 0.9638], ["O", 0.0667, 0.7705, 0.7582], ["O", 0.8216, 0.995, 0.6873], ["O", 0.3175, 0.6529, 0.6423], ["Ta", 0.94, 0.6272, 0.855], ["O", 0.8957, 0.495, 0.7082], ["Ga", 0.3774, 0.7509, 0.7222], ["O", 0.789, 0.4008, 0.9056], ["N", 0.0118, 0.0083, 0.6445], ["O", 0.2524, 0.6546, 0.757], ["O", 0.4636, 0.3984, 0.8674], ["O", 0.0237, 0.0466, 0.8019], ["O", 0.6793, 0.8465, 0.6428], ["Ga", 0.6555, 0.6495, 0.9417], ["O", 0.664, 0.3375, 0.9646], ["Ta", 0.5072, 0.1937, 0.6726], ["Ga", 0.9089, 0.3879, 0.7998], ["Ga", 0.9947, 0.1682, 0.6676], ["N", 0.0016, 0.3329, 0.6879], ["O", 0.2515, 0.2758, 0.9124], ["O", 0.1191, 0.9871, 0.9157], ["Ta", 0.4646, 0.0366, 0.8854], ["O", 0.9644, 0.5653, 0.8169], ["N", 0.8384, 0.6977, 0.9595], ["O", 0.8335, 0.0654, 0.8514], ["Ta", 0.0189, 0.8124, 0.9362], ["O", 0.1581, 0.1639, 0.6908], ["O", 0.2023, 0.9488, 0.7972], ["O", 0.1771, 0.0938, 0.7446], ["Ga", 0.1767, 0.1384, 0.943], ["O", 0.4981, 0.504, 0.6417], ["O", 0.9947, 0.5014, 0.9596], ["O", 0.9935, 0.4975, 0.6435], ["O", 0.5254, 0.7347, 0.9065], ["Ga", 0.8542, 0.3746, 0.6727], ["Ta", 0.0568, 0.9512, 0.7689], ["Ga", 0.18, 0.3886, 0.9265], ["Ta", 0.9759, 0.4746, 0.9165], ["O", 0.8654, 0.8524, 0.7529], ["O", 0.647, 0.0418, 0.9077], ["O", 0.3959, 0.9162, 0.7452], ["O", 0.6326, 0.7611, 0.8533], ["O", 0.5064, 0.3421, 0.6935], ["O", 0.6697, 0.3349, 0.6432], ["O", 0.0526, 0.3582, 0.819], ["Ga", 0.1806, 0.4924, 0.6701], ["O", 0.3383, 0.1639, 0.965], ["O", 0.6745, 0.1869, 0.6864], ["O", 0.5235, 0.7139, 0.7353], ["O", 0.017, 0.9991, 0.9646], ["O", 0.6751, 0.67, 0.6928], ["O", 0.1153, 0.3225, 0.7429], ["Ga", 0.3704, 0.7341, 0.9255], ["O", 0.8279, 0.1575, 0.6424], ["O", 0.4098, 0.3703, 0.7501], ["N", 0.1868, 0.8525, 0.6452], ["O", 0.9901, 0.3086, 0.9129], ["Ga", 0.1721, 0.5302, 0.8414], ["O", 0.7462, 0.5281, 0.8554], ["Ta", 0.2705, 0.8092, 0.7785], ["O", 0.3416, 0.0391, 0.6909], ["Ga", 0.663, 0.0064, 0.67], ["O", 0.0447, 0.5274, 0.8694], ["O", 0.6061, 0.7867, 0.7964], ["O", 0.7401, 0.2165, 0.7993], ["Ga", 0.5089, 0.5108, 0.681], ["O", 0.6652, 0.8336, 0.9627], ["Ga", 0.5775, 0.0618, 0.7655], ["Ta", 0.1543, 0.9995, 0.8362], ["O", 0.6097, 0.2181, 0.8607], ["O", 0.8306, 0.694, 0.6419], ["O", 0.3478, 0.8809, 0.9102], ["Ga", 0.5735, 0.1529, 0.8227], ["O", 0.9484, 0.4467, 0.7608], ["O", 0.3479, 0.1657, 0.6425], ["O", 0.5171, 0.2794, 0.8033], ["O", 0.5861, 0.2195, 0.7466], ["Ga", 0.9961, 0.1709, 0.8306], ["Ga", 0.5134, 0.1805, 0.9486], ["Ga", 0.3232, 0.8096, 0.6649], ["O", 0.7092, 0.0139, 0.7507], ["Ga", 0.7412, 0.0068, 0.9401], ["O", 0.5094, 0.0169, 0.9637], ["Ga", 0.3074, 0.2276, 0.8779], ["Ta", 0.8211, 0.8201, 0.6714], ["N", 0.3134, 0.0566, 0.8625], ["O", 0.2673, 0.7045, 0.8162], ["O", 0.8205, 0.9386, 0.9107], ["O", 0.1709, 0.3101, 0.9635], ["O", 0.3642, 0.596, 0.8503], ["O", 0.1557, 0.8264, 0.9639]]}, "structure_after_r2scan": {"lattice_angstrom": [[9.228, 5.328, 0.0], [-9.228, 5.328, 0.0], [0.0, 0.0, 45.184]], "sites_fractional": [["Si", 0.9983, 0.4995, 0.6071], ["Si", 0.1689, 0.8342, 0.6069], ["Si", 0.0025, 0.0015, 0.6065], ["Si", 0.1661, 0.3343, 0.6065], ["Si", 0.3308, 0.6627, 0.6055], ["Si", 0.3368, 0.1682, 0.6061], ["Si", 0.4999, 0.5013, 0.6071], ["Si", 0.668, 0.8343, 0.6063], ["Si", 0.5012, 0.0027, 0.6058], ["Si", 0.6685, 0.3354, 0.6067], ["Si", 0.8331, 0.6713, 0.6063], ["Si", 0.833, 0.1654, 0.606], ["C", 0.1652, 0.6659, 0.5928], ["C", 0.3347, 0.001, 0.5922], ["C", 0.1694, 0.1687, 0.5931], ["C", 0.333, 0.499, 0.5924], ["C", 0.4996, 0.8334, 0.5934], ["C", 0.5021, 0.335, 0.593], ["C", 0.6656, 0.6675, 0.5925], ["C", 0.8347, 0.0002, 0.5924], ["C", 0.6679, 0.1684, 0.5926], ["C", 0.8337, 0.5027, 0.5937], ["C", 0.0024, 0.8347, 0.5927], ["C", 0.9989, 0.3335, 0.5926], ["Si", 0.1658, 0.6663, 0.5509], ["Si", 0.3334, 0.0001, 0.5507], ["Si", 0.1672, 0.1671, 0.551], ["Si", 0.3331, 0.4995, 0.5508], ["Si", 0.4999, 0.8332, 0.551], ["Si", 0.5004, 0.3336, 0.551], ["Si", 0.6663, 0.6668, 0.5509], ["Si", 0.8338, 0.9999, 0.5508], ["Si", 0.6668, 0.167, 0.5507], ["Si", 0.8333, 0.5004, 0.5512], ["Si", 0.0005, 0.8336, 0.551], ["Si", 0.9997, 0.3333, 0.5509], ["C", 0.1667, 0.5, 0.537], ["C", 0.3333, 0.8333, 0.537], ["C", 0.1667, 1.0, 0.537], ["C", 0.3333, 0.3333, 0.537], ["C", 0.5, 0.6667, 0.537], ["C", 0.5, 0.1667, 0.537], ["C", 0.6667, 0.5, 0.537], ["C", 0.8333, 0.8333, 0.537], ["C", 0.6667, 1.0, 0.537], ["C", 0.8333, 0.3333, 0.537], ["C", 0.0, 0.6667, 0.537], ["C", 0.0, 0.1667, 0.537], ["Si", 0.1667, 0.5, 0.4951], ["Si", 0.3333, 0.8333, 0.4951], ["Si", 0.1667, 1.0, 0.4951], ["Si", 0.3333, 0.3333, 0.4951], ["Si", 0.5, 0.6667, 0.4951], ["Si", 0.5, 0.1667, 0.4951], ["Si", 0.6667, 0.5, 0.4951], ["Si", 0.8333, 0.8333, 0.4951], ["Si", 0.6667, 1.0, 0.4951], ["Si", 0.8333, 0.3333, 0.4951], ["Si", 0.0, 0.6667, 0.4951], ["Si", 0.0, 0.1667, 0.4951], ["C", 0.1667, 0.6667, 0.4811], ["C", 0.3333, 0.0, 0.4811], ["C", 0.1667, 0.1667, 0.4811], ["C", 0.3333, 0.5, 0.4811], ["C", 0.5, 0.8333, 0.4811], ["C", 0.5, 0.3333, 0.4811], ["C", 0.6667, 0.6667, 0.4811], ["C", 0.8333, 0.0, 0.4811], ["C", 0.6667, 0.1667, 0.4811], ["C", 0.8333, 0.5, 0.4811], ["C", 0.0, 0.8333, 0.4811], ["C", 0.0, 0.3333, 0.4811], ["Si", 0.1667, 0.6667, 0.4393], ["Si", 0.3333, 0.0, 0.4393], ["Si", 0.1667, 0.1667, 0.4393], ["Si", 0.3333, 0.5, 0.4393], ["Si", 0.5, 0.8333, 0.4393], ["Si", 0.5, 0.3333, 0.4393], ["Si", 0.6667, 0.6667, 0.4393], ["Si", 0.8333, 0.0, 0.4393], ["Si", 0.6667, 0.1667, 0.4393], ["Si", 0.8333, 0.5, 0.4393], ["Si", 0.0, 0.8333, 0.4393], ["Si", 0.0, 0.3333, 0.4393], ["C", 1.0, 0.5, 0.4255], ["C", 0.1667, 0.8333, 0.4255], ["C", 0.0, 0.0, 0.4255], ["C", 0.1667, 0.3333, 0.4255], ["C", 0.3333, 0.6667, 0.4255], ["C", 0.3333, 0.1667, 0.4255], ["C", 0.5, 0.5, 0.4255], ["C", 0.6667, 0.8333, 0.4255], ["C", 0.5, 1.0, 0.4255], ["C", 0.6667, 0.3333, 0.4255], ["C", 0.8333, 0.6667, 0.4255], ["C", 0.8333, 0.1667, 0.4255], ["Si", 1.0, 0.5, 0.3836], ["Si", 0.1667, 0.8333, 0.3836], ["Si", 0.0, 0.0, 0.3836], ["Si", 0.1667, 0.3333, 0.3836], ["Si", 0.3333, 0.6667, 0.3836], ["Si", 0.3333, 0.1667, 0.3836], ["Si", 0.5, 0.5, 0.3836], ["Si", 0.6667, 0.8333, 0.3836], ["Si", 0.5, 1.0, 0.3836], ["Si", 0.6667, 0.3333, 0.3836], ["Si", 0.8333, 0.6667, 0.3836], ["Si", 0.8333, 0.1667, 0.3836], ["C", 0.1667, 0.6667, 0.3696], ["C", 0.3333, 0.0, 0.3696], ["C", 0.1667, 0.1667, 0.3696], ["C", 0.3333, 0.5, 0.3696], ["C", 0.5, 0.8333, 0.3696], ["C", 0.5, 0.3333, 0.3696], ["C", 0.6667, 0.6667, 0.3696], ["C", 0.8333, 0.0, 0.3696], ["C", 0.6667, 0.1667, 0.3696], ["C", 0.8333, 0.5, 0.3696], ["C", 0.0, 0.8333, 0.3696], ["C", 0.0, 0.3333, 0.3696], ["H", 0.1667, 0.6667, 0.346], ["H", 0.3333, 0.0, 0.346], ["H", 0.1667, 0.1667, 0.346], ["H", 0.3333, 0.5, 0.346], ["H", 0.5, 0.8333, 0.346], ["H", 0.5, 0.3333, 0.346], ["H", 0.6667, 0.6667, 0.346], ["H", 0.8333, 0.0, 0.346], ["H", 0.6667, 0.1667, 0.346], ["H", 0.8333, 0.5, 0.346], ["H", 0.0, 0.8333, 0.346], ["H", 0.0, 0.3333, 0.346], ["Si", 0.997, 0.4978, 0.9974], ["Si", 0.1645, 0.8296, 0.001], ["Si", 0.9994, 0.9961, 0.0012], ["Si", 0.1659, 0.3297, 0.0003], ["Si", 0.3345, 0.6677, 0.9997], ["Si", 0.3329, 0.1649, 0.0023], ["Si", 0.4976, 0.4986, 0.9998], ["Si", 0.6638, 0.8301, 0.0], ["Si", 0.5012, 0.0002, 0.0004], ["Si", 0.6671, 0.3342, 0.0005], ["Si", 0.8318, 0.6689, 0.9985], ["Si", 0.8307, 0.1624, 0.9996], ["C", 0.1644, 0.663, 0.013], ["C", 0.332, 0.9969, 0.0141], ["C", 0.1655, 0.1644, 0.0146], ["C", 0.3309, 0.4983, 0.0135], ["C", 0.5002, 0.8338, 0.014], ["C", 0.4989, 0.3326, 0.0144], ["C", 0.665, 0.6651, 0.0137], ["C", 0.8323, 0.9968, 0.0137], ["C", 0.6673, 0.167, 0.0144], ["C", 0.8342, 0.5021, 0.0126], ["C", 0.9989, 0.8305, 0.0144], ["C", 0.9988, 0.3322, 0.0123], ["Si", 0.1657, 0.6653, 0.0552], ["Si", 0.3331, 0.9991, 0.0559], ["Si", 0.1665, 0.1664, 0.0561], ["Si", 0.3328, 0.4997, 0.0554], ["Si", 0.5003, 0.8336, 0.0556], ["Si", 0.4999, 0.3335, 0.0559], ["Si", 0.6666, 0.6664, 0.0554], ["Si", 0.8328, 0.9991, 0.0556], ["Si", 0.6669, 0.1666, 0.0557], ["Si", 0.8339, 0.5007, 0.055], ["Si", 0.9993, 0.8322, 0.0559], ["Si", 0.9996, 0.3336, 0.055], ["C", 0.1667, 0.5, 0.0695], ["C", 0.3333, 0.8333, 0.0695], ["C", 0.1667, 1.0, 0.0695], ["C", 0.3333, 0.3333, 0.0695], ["C", 0.5, 0.6667, 0.0695], ["C", 0.5, 0.1667, 0.0695], ["C", 0.6667, 0.5, 0.0695], ["C", 0.8333, 0.8333, 0.0695], ["C", 0.6667, 1.0, 0.0695], ["C", 0.8333, 0.3333, 0.0695], ["C", 0.0, 0.6667, 0.0695], ["C", 0.0, 0.1667, 0.0695], ["Si", 0.1667, 0.5, 0.1114], ["Si", 0.3333, 0.8333, 0.1114], ["Si", 0.1667, 1.0, 0.1114], ["Si", 0.3333, 0.3333, 0.1114], ["Si", 0.5, 0.6667, 0.1114], ["Si", 0.5, 0.1667, 0.1114], ["Si", 0.6667, 0.5, 0.1114], ["Si", 0.8333, 0.8333, 0.1114], ["Si", 0.6667, 1.0, 0.1114], ["Si", 0.8333, 0.3333, 0.1114], ["Si", 0.0, 0.6667, 0.1114], ["Si", 0.0, 0.1667, 0.1114], ["C", 0.1667, 0.6667, 0.1254], ["C", 0.3333, 0.0, 0.1254], ["C", 0.1667, 0.1667, 0.1254], ["C", 0.3333, 0.5, 0.1254], ["C", 0.5, 0.8333, 0.1254], ["C", 0.5, 0.3333, 0.1254], ["C", 0.6667, 0.6667, 0.1254], ["C", 0.8333, 0.0, 0.1254], ["C", 0.6667, 0.1667, 0.1254], ["C", 0.8333, 0.5, 0.1254], ["C", 0.0, 0.8333, 0.1254], ["C", 0.0, 0.3333, 0.1254], ["Si", 0.1667, 0.6667, 0.1672], ["Si", 0.3333, 0.0, 0.1672], ["Si", 0.1667, 0.1667, 0.1672], ["Si", 0.3333, 0.5, 0.1672], ["Si", 0.5, 0.8333, 0.1672], ["Si", 0.5, 0.3333, 0.1672], ["Si", 0.6667, 0.6667, 0.1672], ["Si", 0.8333, 0.0, 0.1672], ["Si", 0.6667, 0.1667, 0.1672], ["Si", 0.8333, 0.5, 0.1672], ["Si", 0.0, 0.8333, 0.1672], ["Si", 0.0, 0.3333, 0.1672], ["C", 1.0, 0.5, 0.181], ["C", 0.1667, 0.8333, 0.181], ["C", 0.0, 0.0, 0.181], ["C", 0.1667, 0.3333, 0.181], ["C", 0.3333, 0.6667, 0.181], ["C", 0.3333, 0.1667, 0.181], ["C", 0.5, 0.5, 0.181], ["C", 0.6667, 0.8333, 0.181], ["C", 0.5, 1.0, 0.181], ["C", 0.6667, 0.3333, 0.181], ["C", 0.8333, 0.6667, 0.181], ["C", 0.8333, 0.1667, 0.181], ["Si", 1.0, 0.5, 0.2229], ["Si", 0.1667, 0.8333, 0.2229], ["Si", 0.0, 0.0, 0.2229], ["Si", 0.1667, 0.3333, 0.2229], ["Si", 0.3333, 0.6667, 0.2229], ["Si", 0.3333, 0.1667, 0.2229], ["Si", 0.5, 0.5, 0.2229], ["Si", 0.6667, 0.8333, 0.2229], ["Si", 0.5, 1.0, 0.2229], ["Si", 0.6667, 0.3333, 0.2229], ["Si", 0.8333, 0.6667, 0.2229], ["Si", 0.8333, 0.1667, 0.2229], ["C", 0.1667, 0.6667, 0.2369], ["C", 0.3333, 0.0, 0.2369], ["C", 0.1667, 0.1667, 0.2369], ["C", 0.3333, 0.5, 0.2369], ["C", 0.5, 0.8333, 0.2369], ["C", 0.5, 0.3333, 0.2369], ["C", 0.6667, 0.6667, 0.2369], ["C", 0.8333, 0.0, 0.2369], ["C", 0.6667, 0.1667, 0.2369], ["C", 0.8333, 0.5, 0.2369], ["C", 0.0, 0.8333, 0.2369], ["C", 0.0, 0.3333, 0.2369], ["H", 0.1667, 0.6667, 0.2605], ["H", 0.3333, 0.0, 0.2605], ["H", 0.1667, 0.1667, 0.2605], ["H", 0.3333, 0.5, 0.2605], ["H", 0.5, 0.8333, 0.2605], ["H", 0.5, 0.3333, 0.2605], ["H", 0.6667, 0.6667, 0.2605], ["H", 0.8333, 0.0, 0.2605], ["H", 0.6667, 0.1667, 0.2605], ["H", 0.8333, 0.5, 0.2605], ["H", 0.0, 0.8333, 0.2605], ["H", 0.0, 0.3333, 0.2605], ["O", 0.4855, 0.1957, 0.9101], ["Ta", 0.1555, 0.9812, 0.6702], ["Ta", 0.6841, 0.906, 0.8799], ["Ta", 0.659, 0.8026, 0.7591], ["Ta", 0.4587, 0.7663, 0.8291], ["O", 0.5041, 0.0083, 0.6428], ["N", 0.5056, 0.9096, 0.8584], ["O", 0.2001, 0.552, 0.9157], ["O", 0.6225, 0.5494, 0.906], ["N", 0.4541, 0.9388, 0.801], ["O", 0.1555, 0.3352, 0.6429], ["Ga", 0.9902, 0.3848, 0.7273], ["O", 0.3252, 0.4529, 0.6986], ["O", 0.1301, 0.1476, 0.8516], ["Ta", 0.2348, 0.2859, 0.7242], ["Ga", 0.4963, 0.5699, 0.8791], ["Ga", 0.6158, 0.3756, 0.8848], ["O", 0.9916, 0.8496, 0.693], ["O", 0.8265, 0.1509, 0.9638], ["Ta", 0.5497, 0.3323, 0.767], ["O", 0.7187, 0.5156, 0.7639], ["O", 0.4988, 0.5039, 0.964], ["O", 0.2187, 0.6563, 0.6932], ["O", 0.9864, 0.6728, 0.9058], ["N", 0.998, 0.8059, 0.849], ["Ga", 0.8932, 0.5677, 0.7457], ["O", 0.4859, 0.863, 0.6888], ["O", 0.342, 0.6737, 0.9645], ["O", 0.0514, 0.7492, 0.7597], ["O", 0.8198, 0.9915, 0.6875], ["O", 0.3163, 0.6518, 0.642], ["Ta", 0.926, 0.6087, 0.8589], ["O", 0.8892, 0.4835, 0.7096], ["Ga", 0.3675, 0.7375, 0.7213], ["O", 0.7812, 0.3934, 0.9048], ["N", 0.0104, 0.0052, 0.6449], ["O", 0.2321, 0.6345, 0.7553], ["O", 0.4466, 0.379, 0.8675], ["O", 0.0067, 0.0224, 0.8028], ["O", 0.678, 0.8449, 0.643], ["Ga", 0.6525, 0.635, 0.9425], ["O", 0.6603, 0.3325, 0.9647], ["Ta", 0.5054, 0.1902, 0.673], ["Ga", 0.8891, 0.3634, 0.8011], ["Ga", 0.9946, 0.1654, 0.6675], ["N", 0.9984, 0.3279, 0.6885], ["O", 0.2438, 0.2684, 0.9125], ["O", 0.1163, 0.9831, 0.9155], ["Ta", 0.4557, 0.0225, 0.8862], ["O", 0.9612, 0.5372, 0.8214], ["N", 0.8357, 0.6917, 0.96], ["O", 0.8149, 0.0344, 0.8517], ["Ta", 0.0147, 0.8086, 0.9366], ["O", 0.1525, 0.1582, 0.6911], ["O", 0.189, 0.9314, 0.7968], ["O", 0.1551, 0.0785, 0.745], ["Ga", 0.1734, 0.133, 0.9435], ["O", 0.4958, 0.5012, 0.6424], ["O", 0.989, 0.4943, 0.9604], ["O", 0.995, 0.4933, 0.644], ["O", 0.5088, 0.72, 0.9055], ["Ga", 0.847, 0.3607, 0.6725], ["Ta", 0.0405, 0.9326, 0.7691], ["Ga", 0.1718, 0.379, 0.9274], ["Ta", 0.9661, 0.4602, 0.9176], ["O", 0.8478, 0.8248, 0.7543], ["O", 0.6367, 0.0246, 0.9078], ["O", 0.3861, 0.8976, 0.7456], ["O", 0.6093, 0.7348, 0.8533], ["O", 0.5161, 0.3436, 0.6935], ["O", 0.6703, 0.3305, 0.6436], ["O", 0.0301, 0.3293, 0.8202], ["Ga", 0.1616, 0.4907, 0.6678], ["O", 0.3351, 0.1591, 0.9651], ["O", 0.6705, 0.1784, 0.6867], ["O", 0.505, 0.6925, 0.7354], ["O", 0.0138, 0.9914, 0.9647], ["O", 0.6711, 0.6681, 0.6935], ["O", 0.1051, 0.3143, 0.7444], ["Ga", 0.361, 0.7244, 0.9264], ["O", 0.8276, 0.1577, 0.6427], ["O", 0.3955, 0.3455, 0.7504], ["N", 0.1853, 0.8497, 0.6452], ["O", 0.9792, 0.2944, 0.9147], ["Ga", 0.1424, 0.5121, 0.8399], ["O", 0.7324, 0.517, 0.8558], ["Ta", 0.2537, 0.7881, 0.7776], ["O", 0.3381, 0.0381, 0.6919], ["Ga", 0.66, 0.9987, 0.6698], ["O", 0.0356, 0.5117, 0.8725], ["O", 0.58, 0.7586, 0.7968], ["O", 0.7172, 0.1958, 0.7995], ["Ga", 0.5041, 0.5061, 0.6818], ["O", 0.6598, 0.8251, 0.963], ["Ga", 0.5668, 0.0413, 0.7669], ["Ta", 0.1446, 0.9801, 0.8361], ["O", 0.5985, 0.2019, 0.8607], ["O", 0.8288, 0.691, 0.6422], ["O", 0.3369, 0.8707, 0.9115], ["Ga", 0.5492, 0.1286, 0.8233], ["O", 0.9314, 0.427, 0.7626], ["O", 0.347, 0.1629, 0.643], ["O", 0.4915, 0.2531, 0.8037], ["O", 0.5735, 0.197, 0.7471], ["Ga", 0.9777, 0.1438, 0.8314], ["Ga", 0.5094, 0.1747, 0.9492], ["Ga", 0.3247, 0.8085, 0.6642], ["O", 0.6954, 0.9864, 0.7535], ["Ga", 0.7355, 0.9962, 0.9404], ["O", 0.5051, 0.0113, 0.964], ["Ga", 0.2898, 0.2071, 0.8782], ["Ta", 0.8186, 0.8157, 0.6717], ["N", 0.3041, 0.0408, 0.8627], ["O", 0.2512, 0.6854, 0.815], ["O", 0.8063, 0.9178, 0.9112], ["O", 0.1664, 0.3019, 0.964], ["O", 0.337, 0.5754, 0.8504], ["O", 0.1506, 0.8206, 0.964]]}, "definitions": "The barrier for holes is the channel's valence edge less the insulator's, and that for electrons is the insulator's conduction edge less the channel's. By our own rule, the glass's valence edge passes over one filled level for every 20 anions, which in oxides usually puts it 0.2 to 0.7 eV under the highest, and with nitrogen can put it further. Its conduction edge passes over up to as many empty levels that are spread over fewer than ten atoms.", "run_times": ["r²SCAN and HSE06 on the channel's crystal (8 atoms): 8 s on 16 vCPUs (Intel Xeon).", "melt, quench and vibrations of the glass with PET-MAD, 6 runs (112 atoms): 1,549 to 3,136 s each on 4 vCPUs (AMD EPYC).", "r²SCAN relaxation of the glass in the DFT code, 6 runs (112 atoms): 292 to 611 s each on 16 vCPUs (Intel Xeon).", "levels of the glass in the DFT code, once with HSE06 and twice with dielectric-dependent PBE0, 6 runs (112 atoms): 520 to 586 s each on 16 vCPUs (Intel Xeon).", "melt and quench of the insulator on the channel with PET-MAD, 10 runs (286 atoms): 770 to 1,953 s each on 16 vCPUs (AMD EPYC, Intel Xeon).", "r²SCAN relaxation of the stack in the DFT code, 10 runs (382 atoms): 213 to 625 s each on 16 vCPUs (Intel Xeon)."]}